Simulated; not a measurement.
{"what": "Modifying a surface, as before an etch: added Cl, on bare Si₀.₅Ge₀.₅(100), with buckled dimers (p(2×2))", "coverage": "2 Cl atoms in the cell, which is 1.6 per nm², or 1/4 for each (1×1) cell of the unreconstructed face", "series": "The coverage changes, through 2, 4, 6, 8, 10, 12 and 16 in the cell.", "method": "Plane-wave PAW DFT in our DFT code, with a smooth cutoff centred on 570 eV, a Γ-centred 3×3 mesh, a dipole correction, and Gaussian smearing of 0.02 eV, extrapolated to zero. Slabs and gases were relaxed in r²SCAN+rVV10. RPBE, rev-vdW-DF2 and HSE06 are single points on the r²SCAN+rVV10 structures and lattice, and of those only rev-vdW-DF2 has dispersion. The cell keeps the untreated lattice, so a modified layer can be strained. Energies have no zero-point, thermal or spin–orbit terms, and none is a barrier. Each slab's energy had a search for lower electronic states, spin-polarised ones included (a lighter one in HSE06). Each gas is the lowest of a few shapes, in each functional's own lowest spin, which needn't be the measured ground state.", "starting_surface": "Ge₂₈H₁₆Si₂₈, over 122.5 Å². The slab was cut from the bulk crystal, with 7 atomic layers and an H-capped back. The lowest 2 layers and their H are held. The alloy is one random arrangement, with each layer half Ge and every dimer Si–Ge, whereas Ge gathers at a real face.", "search": "Basin hopping with short anneals, on the learned potentials PET-MAD-XS and PET-MAD-S (1.6), which have no spin, tried 3,971 structures, with the added atoms on the surface, in its bonds and beneath it. The surface's own atoms could move, but none was added or lost. A structure didn't count if a molecule had come off, if two like added atoms had bonded, if one lay among the held atoms, or if it stood over 6 Å above the starting top. Nor did a plain overlayer beneath which Si and Ge had changed places, though in r²SCAN+rVV10 two such exchanges together lowered the bare face's mean reaction energies with H, F, Cl and Br by 1 to 14% (0.06 to 0.77 eV a cell). DFT calculated 9 of them and relaxed 9, with PET-MAD-S choosing the optimiser's steps. The lowest in this cell needn't be the real surface's form, nor one that it can reach.", "known_errors": "This kind's check against measurements passed for structures, and missed for energies and levels. In r²SCAN+rVV10, 25 bond lengths of adatoms on metals, Si and Ge were off by a mean 1.3% (0.03 Å), and the commonest site was right in all 30 layers, though for I on Ni(100) the lowest structure was a rebuilt one, and not the measured overlayer. It overbound H, O, Cl and I on metals by a mean 12% of the bond to the free atom (0.41 eV in 14 cases, against a mark of 8%), and by 28% in the four with a halogen. On those 14, rev-vdW-DF2 erred by 12% and RPBE by 5%. They take the lowest calculated coverage, which can be below the measured one. In r²SCAN+rVV10, eight changes of a work function, ionisation energy or electron affinity were off by a mean 38% (0.51 eV, against a mark of 25%), and 11 of 12 measured signs were right. The largest error was 87% (2.6 eV), for O on diamond, where the search found a rebuilt layer that the real surface needn't have. No binding energy was checked on a semiconductor. Against nine measured enthalpies of reactions among main-group gases, the bare electronic energies were off by a mean 2% (0.16 eV) in r²SCAN+rVV10, 8% in RPBE, 5% in rev-vdW-DF2 and 2% in HSE06. Against four of tungsten's fluorides, which also lack spin–orbit coupling, r²SCAN+rVV10 overbound by a mean 7% (0.9 eV). Removal energies haven't been checked against measurements, and aren't etch rates. They can jump by several eV between coverages, with how well the hole heals. Of about 1,600 whose remaining atoms another calculation also reached, a fifth were over 10% lower with the rest in its lowest known form. RPBE's removal energies can be far below the others'. In one test each on Si, TiN and HfO₂, relaxing the slabs in RPBE at its own volume raised them by 1, 5 and 19% (up to 0.65 eV), which closed under a fifth of that difference. A second search, twice as hard and from another seed, ended over 0.05 eV a cell above or below the first in 3 of 78 plain overlayers, and in 33 of 76 rebuilt layers. Those 33 differed by a median 3% of the mean reaction energy (0.04 eV), and four by over 10%. On the same structures and one k-point, VASP differed from our DFT code by a mean 0.7% in both 173 reaction energies (0.01 eV) and 100 removal energies (0.03 eV).", "lowest_structure_in_r²SCAN+rVV10": "The added atoms lie on the surface, and break none of its back bonds.", "reaction_energies_eV (negative is downhill)": [{"reaction": "1/2 Cl₂(g) → Cl(surface)", "mean_from_the_starting_surface": {"r²SCAN+rVV10": -2.57, "RPBE": -2.1, "rev-vdW-DF2": -2.33, "HSE06": -2.38}, "methods_on_its_sign": "they agree"}, {"reaction": "Cl(g) → Cl(surface)", "mean_from_the_starting_surface": {"r²SCAN+rVV10": -3.88, "RPBE": -3.4, "rev-vdW-DF2": -3.75, "HSE06": -3.69}, "methods_on_its_sign": "they agree"}, {"reaction": "HCl(g) → Cl(surface) + 1/2 H₂(g)", "mean_from_the_starting_surface": {"r²SCAN+rVV10": -1.61, "RPBE": -1.2, "rev-vdW-DF2": -1.47, "HSE06": -1.4}, "methods_on_its_sign": "they agree"}], "taking_off_an_atom": {"about": "The energy to take one atom of the surface into the gas, alone or with ligands from within 5 Å. PET-MAD-S ranked up to 12 unlike atoms that have enough within that reach, mostly with only their own and the nearest others, and DFT relaxed what the easiest of those left behind. That had no further search, so each value is an upper bound on its reaction's energy in this cell. A lone atom was taken from a modified site. Bonds and moves are net changes, since a like atom can drop into the hole. Only these products were tried.", "from_this_surface": [{"leaves_as": "SiCl(g)", "its_unpaired_electrons_in_r²SCAN+rVV10": 1, "energy_eV": {"r²SCAN+rVV10": 5.04, "RPBE": 3.94, "rev-vdW-DF2": 4.49, "HSE06": 4.77}, "methods_on_the_sign": "they agree", "bonds_cut": {"Ge–Si": 2, "Si–Si": 1}, "its_ligands": "It had 1 of its 1 ligand already.", "atoms_tried": 5, "largest_move_of_the_rest_Å": 0.47}], "from_the_starting_surface": [{"leaves_as": "Si(g)", "its_unpaired_electrons_in_r²SCAN+rVV10": 2, "energy_eV": {"r²SCAN+rVV10": 5.72, "RPBE": 4.77, "rev-vdW-DF2": 5.21, "HSE06": 5.53}, "methods_on_the_sign": "they agree", "bonds_cut": {"Ge–Si": 3}, "atoms_tried": 8, "largest_move_of_the_rest_Å": 0.72}, {"leaves_as": "Ge(g)", "its_unpaired_electrons_in_r²SCAN+rVV10": 2, "energy_eV": {"r²SCAN+rVV10": 5.24, "RPBE": 4.19, "rev-vdW-DF2": 4.74, "HSE06": 4.98}, "methods_on_the_sign": "they agree", "bonds_cut": {"Ge–Ge": 3, "Ge–Si": 1}, "net_bonds_gained_by_the_rest": {"Ge–Si": 1}, "atoms_tried": 8, "largest_move_of_the_rest_Å": 2.6}]}, "the_modified_layer": {"about": "All in r²SCAN+rVV10, as means over each group. For the surface's own atoms, two numbers are the values before and after the modification. Bonds are judged by distance. A back bond joins two of the starting surface's atoms, other than H and terminal groups, and counts as broken once it's 25% longer or another atom has gone into it. ICOHP (more negative for a stronger covalent bond, and not a bond energy) and the bond order ICOBI come from our DFT code's own, still provisional projection, and compare only between bonds of the same elements. Bader's charges are left out where their basins are in doubt. Löwdin's depend on the projection, and show only trends.", "added_atoms": [{"atoms": "2 Cl, bonded to 1 Si", "height_over_those_Å": 1.94, "Bader_charge_e": -0.78, "Löwdin_charge_e": -0.23, "Cl–Si": {"length_Å": 2.083, "ICOHP_eV": -6.85, "ICOBI": 0.87}}], "lowest_and_highest_added_atom_over_the_starting_top_Å": [1.37, 1.5], "mean_distance_to_the_nearest_like_added_atom_Å": {"Cl": 7.45}, "the_surface's_atoms": [{"atoms": "2 Si, bonded to 1 Cl of the added atoms", "rise_Å": 0.41, "Bader_charge_e": [-0.06, 0.73], "change_of_Löwdin_charge_e": 0.14, "back_bonds_an_atom": {"before": 3.0, "kept": 3.0}, "kept_back_bonds": {"to": "Ge, Si", "length_Å": [2.379, 2.414], "ICOHP_eV": [-5.56, -5.13], "ICOBI": [0.984, 0.865]}}], "broken_back_bonds_in_the_cell": 0}, "levels_eV": {"about": "The edges are the highest filled and lowest empty levels on the mesh, from the vacuum over the top face. The whole slab's are often states of its untreated back, so the upper half's take only levels with a third or more of their weight above about the starting slab's middle, and can jump by 1 eV or more as a level crosses that share. They are a thin slab's, which may be surface states, and aren't the bulk's ionisation energy or electron affinity.", "edges": {"r²SCAN+rVV10": {"before": {"whole_slab": [-5.28, -4.82], "upper_half": [-5.28, -4.82]}, "after": {"whole_slab": [-5.54, -4.93], "upper_half": [-5.54, -4.93]}}, "HSE06": {"before": {"whole_slab": [-5.42, -4.61], "upper_half": [-5.42, -4.61]}, "after": {"whole_slab": [-5.66, -4.74], "upper_half": [-5.66, -4.74]}}}, "rise_of_the_vacuum_level_over_the_held_atoms'_potential": {"r²SCAN+rVV10": 0.35, "RPBE": 0.36, "rev-vdW-DF2": 0.37, "HSE06": 0.4}}, "other_structures": {"others_that_r²SCAN+rVV10_relaxed_to_within_0.01_to_0.2_eV_a_cell": 4, "some_with_other_sites_or_bonds (which needn't be the next lowest)": [{"r²SCAN+rVV10_energy_above_this_one_eV_a_cell": 0.12, "added_atoms": "1 Cl bonded to 1 Ge; 1 Cl bonded to 1 Si. Broken bonds of the surface's own: 0."}, {"r²SCAN+rVV10_energy_above_this_one_eV_a_cell": 0.98, "added_atoms": "2 Cl bonded to 1 Si. Broken bonds of the surface's own: 1. New ones: 1."}]}, "structure": {"about": "Relaxed in r²SCAN+rVV10, in Cartesian Å, and without its 48 deepest atoms.", "cell": [[11.067, 0.0, 0.0], [0.0, 11.067, 0.0], [0.0, 0.0, 29.0]], "added": ["Cl 5.69 5.55 13.04", "Cl 10.91 0.23 12.91"], "others": ["Ge 2.31 8.86 11.54", "Ge 3.08 2.30 11.51", "Ge 8.63 7.93 11.47", "Si 0.50 10.58 11.06", "Si 5.92 5.20 11.02", "Ge 7.62 3.45 10.72", "Si 10.32 6.40 10.66", "Si 4.65 0.70 10.64", "Ge 1.41 7.10 10.01", "Ge 4.09 4.03 9.99", "Si 9.74 9.55 9.98", "Ge 6.84 1.32 9.94", "Si 3.98 9.68 9.91", "Si 1.49 1.31 9.88", "Si 7.02 6.95 9.87", "Ge 9.72 4.24 9.82", "Si 5.52 8.34 8.65", "Ge 2.69 5.51 8.63", "Ge 8.38 11.00 8.62", "Si 0.09 2.73 8.56", "Si 2.75 11.06 8.41", "Ge 11.03 8.34 8.39", "Ge 5.51 2.85 8.38", "Si 8.21 5.58 8.36"]}, "run_times": ["r²SCAN+rVV10 relaxation of the starting surface in our DFT code, with other functionals' single points (72 atoms): 2,432 s on 16 vCPUs (Intel Xeon).", "r²SCAN+rVV10 relaxations of a gas in our DFT code, with other functionals' single points, 7 runs (1 to 2 atoms): 29 to 470 s each on 8 vCPUs (AMD EPYC).", "relaxations with the treatment undone, on the learned potential PET-MAD-S (1.6): 19 s on 16 vCPUs (Intel Xeon 6975P-C).", "r²SCAN+rVV10 relaxations of the surfaces that products leave behind, in our DFT code, with other functionals' single points, 3 runs (71 to 72 atoms): 6,140 to 8,556 s each on 16 vCPUs (AMD EPYC, AMD EPYC 9755).", "HSE06 single points in our DFT code, from r²SCAN+rVV10's states, 2 runs (71 to 74 atoms): 2,172 to 4,249 s each on 32 vCPUs (AMD EPYC 9755, Intel Xeon).", "basin hopping on the learned potentials PET-MAD-XS and PET-MAD-S (1.6), 2 runs (74 atoms): 775 s each on 16 vCPUs (AMD EPYC).", "r²SCAN+rVV10 relaxations of a coverage's candidates in our DFT code, with other functionals' single points (74 atoms): 3,555 s on 16 vCPUs (AMD EPYC)."]}